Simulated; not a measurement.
{"series": "A free film of a compound in the phase rock salt (Fm-3m) with (100) faces, 8 layers of cations thick, in a 2×2 cell, at its crystal's own lattice, with 3 × (H2O taken up) on each face of the cell", "what_changes": "the compound", "about": "These values are gathered from the members' own records, and the series may have further members that aren't given here. A pair of members is compared in the methods that have both. The methods disagree on it if two put it in opposite orders, each by more than any stated margin, and it's otherwise too close to tell if one is within that margin. Signs are counted likewise. A percentage is null where the mean size is within the margin. Agreement between methods doesn't show that they're right.", "quantities": [{"quantity": "the mean surface energy of its two faces, against free H2O at 0 K, in J/m²", "methods_and_checks": ["Single points, in VASP unless another code is named, on r²SCAN+rVV10 structures that the learned potential PET-MAD searched, at 0 K with static nuclei. One-shot HSE06 is HSE06's energy and levels on r²SCAN+rVV10's orbitals, without self-consistency. r²SCAN+rVV10's adsorption energies of water, with no vibrations, against 10 heats measured on oxides' powders: 39% off on average (our mark is 25%), and 10 are too large in size; the changes between them are 59% off (mark 50%), and 26 of 33 go the right way. This missed our marks. r²SCAN+rVV10's adsorption energies of water and ammonia, with no vibrations, against 6 from thermal desorption off single faces of TiO2 and MgO: 24% off on average (our mark is 25%), and 5 are too large in size; the changes between them are 40% off (mark 50%), and 6 of 6 go the right way. This met our marks. r²SCAN+rVV10's surface energies with water, against 7 measured on powders: 62% off on average (our mark is 25%), and 0 are too large in size; the changes between them are 92% off (mark 50%), and 13 of 17 go the right way. This missed our marks. A search with twice the effort, from another seed, found a lower form, by over 0.02 J/m², in 3 of 34 films with an ending or moved ions that keep their phase. The largest gain was 0.09 J/m², or 8% of their mean surface energy. The records give the forms so found, but a film with no such start may have missed as much."], "members": [{"member": "AlN", "note": "A film that we count as having left this phase is 0.40 J/m² lower in r²SCAN+rVV10. Any faces with which it leaves its phase are passed over, so its faces needn't be those that it has at other thicknesses.", "r²SCAN+rVV10": -1.19, "r²SCAN": -1.265, "PBEsol": -1.1, "LDA": -1.465, "one-shot HSE06": -0.961}, {"member": "GaN", "note": "A film that we count as having left this phase is 3.71 J/m² lower in r²SCAN+rVV10. Any faces with which it leaves its phase are passed over, so its faces needn't be those that it has at other thicknesses.", "r²SCAN+rVV10": -1.126, "r²SCAN": -1.245, "PBEsol": -1.133, "LDA": -1.434, "one-shot HSE06": -1.012}], "agreement": {"margin": 0.02, "all methods": {"on_each_member's_sign": {"agree": 2, "disagree": 0}, "on_each_pair's_order": {"agree": 0, "disagree": 1}}, "r²SCAN against r²SCAN+rVV10": {"on_each_member's_sign": {"agree": 2, "disagree": 0}, "on_each_pair's_order": {"agree": 0, "disagree": 0, "too_close_to_tell": 1}, "mean_difference": -0.097, "mean_absolute_difference_as_percent_of_the_mean_size": 8.4, "mean_absolute_difference_in_changes_between_members_as_percent_of_their_mean_size": 68.8}, "PBEsol against r²SCAN+rVV10": {"on_each_member's_sign": {"agree": 2, "disagree": 0}, "on_each_pair's_order": {"agree": 0, "disagree": 1}, "mean_difference": 0.0415, "mean_absolute_difference_as_percent_of_the_mean_size": 4.2, "mean_absolute_difference_in_changes_between_members_as_percent_of_their_mean_size": 151.6}, "LDA against r²SCAN+rVV10": {"on_each_member's_sign": {"agree": 2, "disagree": 0}, "on_each_pair's_order": {"agree": 1, "disagree": 0}, "mean_difference": -0.292, "mean_absolute_difference_as_percent_of_the_mean_size": 25.2, "mean_absolute_difference_in_changes_between_members_as_percent_of_their_mean_size": 51.6}, "one-shot HSE06 against r²SCAN+rVV10": {"on_each_member's_sign": {"agree": 2, "disagree": 0}, "on_each_pair's_order": {"agree": 0, "disagree": 1}, "mean_difference": 0.171, "mean_absolute_difference_as_percent_of_the_mean_size": 14.8, "mean_absolute_difference_in_changes_between_members_as_percent_of_their_mean_size": 179.7}}}, {"quantity": "the film's energy over the compound's usual crystal, against free H2O at 0 K, in meV per cation", "methods_and_checks": ["Single points, in VASP unless another code is named, on r²SCAN+rVV10 structures that the learned potential PET-MAD searched, at 0 K with static nuclei. One-shot HSE06 is HSE06's energy and levels on r²SCAN+rVV10's orbitals, without self-consistency. r²SCAN+rVV10's adsorption energies of water, with no vibrations, against 10 heats measured on oxides' powders: 39% off on average (our mark is 25%), and 10 are too large in size; the changes between them are 59% off (mark 50%), and 26 of 33 go the right way. This missed our marks. r²SCAN+rVV10's adsorption energies of water and ammonia, with no vibrations, against 6 from thermal desorption off single faces of TiO2 and MgO: 24% off on average (our mark is 25%), and 5 are too large in size; the changes between them are 40% off (mark 50%), and 6 of 6 go the right way. This met our marks. r²SCAN+rVV10's surface energies with water, against 7 measured on powders: 62% off on average (our mark is 25%), and 0 are too large in size; the changes between them are 92% off (mark 50%), and 13 of 17 go the right way. This missed our marks. A search with twice the effort, from another seed, found a lower form, by over 0.02 J/m², in 3 of 34 films with an ending or moved ions that keep their phase. The largest gain was 0.09 J/m², or 8% of their mean surface energy. The records give the forms so found, but a film with no such start may have missed as much."], "members": [{"member": "AlN", "note": "A film that we count as having left this phase is 0.40 J/m² lower in r²SCAN+rVV10. Any faces with which it leaves its phase are passed over, so its faces needn't be those that it has at other thicknesses.", "r²SCAN+rVV10": 138.3, "r²SCAN": 170.8, "PBEsol": 67.8, "LDA": 2.4, "one-shot HSE06": 192.6}, {"member": "GaN", "note": "A film that we count as having left this phase is 3.71 J/m² lower in r²SCAN+rVV10. Any faces with which it leaves its phase are passed over, so its faces needn't be those that it has at other thicknesses.", "r²SCAN+rVV10": 711.5, "r²SCAN": 756.7, "PBEsol": 716.0, "LDA": 673.4, "one-shot HSE06": 831.2}], "agreement": {"margin": 3.0, "all methods": {"on_each_member's_sign": {"agree": 1, "disagree": 0, "too_close_to_tell": 1}, "on_each_pair's_order": {"agree": 1, "disagree": 0}}, "r²SCAN against r²SCAN+rVV10": {"on_each_member's_sign": {"agree": 2, "disagree": 0}, "on_each_pair's_order": {"agree": 1, "disagree": 0}, "mean_difference": 38.9, "mean_absolute_difference_as_percent_of_the_mean_size": 9.1, "mean_absolute_difference_in_changes_between_members_as_percent_of_their_mean_size": 2.2}, "PBEsol against r²SCAN+rVV10": {"on_each_member's_sign": {"agree": 2, "disagree": 0}, "on_each_pair's_order": {"agree": 1, "disagree": 0}, "mean_difference": -33.0, "mean_absolute_difference_as_percent_of_the_mean_size": 8.8, "mean_absolute_difference_in_changes_between_members_as_percent_of_their_mean_size": 13.1}, "LDA against r²SCAN+rVV10": {"on_each_member's_sign": {"agree": 1, "disagree": 0, "too_close_to_tell": 1}, "on_each_pair's_order": {"agree": 1, "disagree": 0}, "mean_difference": -87.0, "mean_absolute_difference_as_percent_of_the_mean_size": 20.5, "mean_absolute_difference_in_changes_between_members_as_percent_of_their_mean_size": 17.1}, "one-shot HSE06 against r²SCAN+rVV10": {"on_each_member's_sign": {"agree": 2, "disagree": 0}, "on_each_pair's_order": {"agree": 1, "disagree": 0}, "mean_difference": 87.0, "mean_absolute_difference_as_percent_of_the_mean_size": 20.5, "mean_absolute_difference_in_changes_between_members_as_percent_of_their_mean_size": 11.4}}}, {"quantity": "the film's gap, in eV", "methods_and_checks": ["Single points, in VASP unless another code is named, on r²SCAN+rVV10 structures that the learned potential PET-MAD searched, at 0 K with static nuclei. One-shot HSE06 is HSE06's energy and levels on r²SCAN+rVV10's orbitals, without self-consistency. The crystals' ionisation energies in HSE06, one-shot or self-consistent, against 9 from photoemission on oxides and GaN: 7% off on average (our mark is 10%), and 3 are too large in size; the changes between them are 71% off (mark 50%), and 24 of 27 go the right way. This missed our marks. A search with twice the effort, from another seed, found a lower form, by over 0.02 J/m², in 3 of 34 films with an ending or moved ions that keep their phase. The largest gain was 0.09 J/m², or 8% of their mean surface energy. The records give the forms so found, but a film with no such start may have missed as much. With hydrogen on the faces, the levels depend on which of several nearly tied arrangements is lowest. In 33 of our first 94 watered films with several forms, those within 0.1 eV of each other differed by over 0.5 eV in the vacuum's step, and by up to 1.9 eV, or 30% of an ionisation energy. One-shot gaps are wider than self-consistent ones by 10% in TiO2, 32% in CeO2, and within 5% of them in our other compounds that had both."], "members": [{"member": "AlN", "note": "A film that we count as having left this phase is 0.40 J/m² lower in r²SCAN+rVV10. Any faces with which it leaves its phase are passed over, so its faces needn't be those that it has at other thicknesses.", "r²SCAN+rVV10": 3.61, "one-shot HSE06": 4.39}, {"member": "GaN", "note": "A film that we count as having left this phase is 3.71 J/m² lower in r²SCAN+rVV10. Any faces with which it leaves its phase are passed over, so its faces needn't be those that it has at other thicknesses.", "r²SCAN+rVV10": 1.47, "one-shot HSE06": 2.18}], "agreement": {"margin": 0.05, "one-shot HSE06 against r²SCAN+rVV10": {"on_each_member's_sign": {"agree": 2, "disagree": 0}, "on_each_pair's_order": {"agree": 1, "disagree": 0}, "mean_difference": 0.745, "mean_absolute_difference_as_percent_of_the_mean_size": 29.3, "mean_absolute_difference_in_changes_between_members_as_percent_of_their_mean_size": 3.3}}}, {"quantity": "the crystal's ionisation energy through the film's faces, as their mean, in eV", "methods_and_checks": ["Single points, in VASP unless another code is named, on r²SCAN+rVV10 structures that the learned potential PET-MAD searched, at 0 K with static nuclei. One-shot HSE06 is HSE06's energy and levels on r²SCAN+rVV10's orbitals, without self-consistency. The crystals' ionisation energies in HSE06, one-shot or self-consistent, against 9 from photoemission on oxides and GaN: 7% off on average (our mark is 10%), and 3 are too large in size; the changes between them are 71% off (mark 50%), and 24 of 27 go the right way. This missed our marks. A search with twice the effort, from another seed, found a lower form, by over 0.02 J/m², in 3 of 34 films with an ending or moved ions that keep their phase. The largest gain was 0.09 J/m², or 8% of their mean surface energy. The records give the forms so found, but a film with no such start may have missed as much. With hydrogen on the faces, the levels depend on which of several nearly tied arrangements is lowest. In 33 of our first 94 watered films with several forms, those within 0.1 eV of each other differed by over 0.5 eV in the vacuum's step, and by up to 1.9 eV, or 30% of an ionisation energy. One-shot gaps are wider than self-consistent ones by 10% in TiO2, 32% in CeO2, and within 5% of them in our other compounds that had both."], "members": [{"member": "AlN", "note": "A film that we count as having left this phase is 0.40 J/m² lower in r²SCAN+rVV10. Any faces with which it leaves its phase are passed over, so its faces needn't be those that it has at other thicknesses.", "r²SCAN+rVV10": 5.11, "one-shot HSE06": 5.66}, {"member": "GaN", "note": "A film that we count as having left this phase is 3.71 J/m² lower in r²SCAN+rVV10. Any faces with which it leaves its phase are passed over, so its faces needn't be those that it has at other thicknesses.", "r²SCAN+rVV10": 4.81, "one-shot HSE06": 5.27}], "agreement": {"margin": 0.05, "one-shot HSE06 against r²SCAN+rVV10": {"on_each_member's_sign": {"agree": 2, "disagree": 0}, "on_each_pair's_order": {"agree": 1, "disagree": 0}, "mean_difference": 0.505, "mean_absolute_difference_as_percent_of_the_mean_size": 10.2, "mean_absolute_difference_in_changes_between_members_as_percent_of_their_mean_size": 30.0}}}, {"quantity": "the energy of the change from the bare film, against free H2O at 0 K, in eV for each (H2O taken up)", "methods_and_checks": ["Single points, in VASP unless another code is named, on r²SCAN+rVV10 structures that the learned potential PET-MAD searched, at 0 K with static nuclei. One-shot HSE06 is HSE06's energy and levels on r²SCAN+rVV10's orbitals, without self-consistency. r²SCAN+rVV10's adsorption energies of water, with no vibrations, against 10 heats measured on oxides' powders: 39% off on average (our mark is 25%), and 10 are too large in size; the changes between them are 59% off (mark 50%), and 26 of 33 go the right way. This missed our marks. r²SCAN+rVV10's adsorption energies of water and ammonia, with no vibrations, against 6 from thermal desorption off single faces of TiO2 and MgO: 24% off on average (our mark is 25%), and 5 are too large in size; the changes between them are 40% off (mark 50%), and 6 of 6 go the right way. This met our marks. r²SCAN+rVV10's surface energies with water, against 7 measured on powders: 62% off on average (our mark is 25%), and 0 are too large in size; the changes between them are 92% off (mark 50%), and 13 of 17 go the right way. This missed our marks. A search with twice the effort, from another seed, found a lower form, by over 0.02 J/m², in 3 of 34 films with an ending or moved ions that keep their phase. The largest gain was 0.09 J/m², or 8% of their mean surface energy. The records give the forms so found, but a film with no such start may have missed as much."], "members": [{"member": "AlN", "note": "A film that we count as having left this phase is 0.40 J/m² lower in r²SCAN+rVV10. Any faces with which it leaves its phase are passed over, so its faces needn't be those that it has at other thicknesses.", "r²SCAN+rVV10": -2.03, "r²SCAN": -1.895, "PBEsol": -1.765, "LDA": -2.144, "one-shot HSE06": -1.655}, {"member": "GaN", "note": "A film that we count as having left this phase is 3.71 J/m² lower in r²SCAN+rVV10. Any faces with which it leaves its phase are passed over, so its faces needn't be those that it has at other thicknesses.", "r²SCAN+rVV10": -1.871, "r²SCAN": -1.73, "PBEsol": -1.613, "LDA": -1.988, "one-shot HSE06": -1.507}], "agreement": {"margin": 0.03, "all methods": {"on_each_member's_sign": {"agree": 2, "disagree": 0}, "on_each_pair's_order": {"agree": 1, "disagree": 0}}, "r²SCAN against r²SCAN+rVV10": {"on_each_member's_sign": {"agree": 2, "disagree": 0}, "on_each_pair's_order": {"agree": 1, "disagree": 0}, "mean_difference": 0.138, "mean_absolute_difference_as_percent_of_the_mean_size": 7.1, "mean_absolute_difference_in_changes_between_members_as_percent_of_their_mean_size": 3.8}, "PBEsol against r²SCAN+rVV10": {"on_each_member's_sign": {"agree": 2, "disagree": 0}, "on_each_pair's_order": {"agree": 1, "disagree": 0}, "mean_difference": 0.261, "mean_absolute_difference_as_percent_of_the_mean_size": 13.4, "mean_absolute_difference_in_changes_between_members_as_percent_of_their_mean_size": 4.4}, "LDA against r²SCAN+rVV10": {"on_each_member's_sign": {"agree": 2, "disagree": 0}, "on_each_pair's_order": {"agree": 1, "disagree": 0}, "mean_difference": -0.116, "mean_absolute_difference_as_percent_of_the_mean_size": 5.9, "mean_absolute_difference_in_changes_between_members_as_percent_of_their_mean_size": 1.9}, "one-shot HSE06 against r²SCAN+rVV10": {"on_each_member's_sign": {"agree": 2, "disagree": 0}, "on_each_pair's_order": {"agree": 1, "disagree": 0}, "mean_difference": 0.369, "mean_absolute_difference_as_percent_of_the_mean_size": 18.9, "mean_absolute_difference_in_changes_between_members_as_percent_of_their_mean_size": 6.9}}}, {"quantity": "the mean surface stress, in N/m", "methods_and_checks": ["Single points, in VASP unless another code is named, on r²SCAN+rVV10 structures that the learned potential PET-MAD searched, at 0 K with static nuclei. One-shot HSE06 is HSE06's energy and levels on r²SCAN+rVV10's orbitals, without self-consistency. It hasn't been checked against measurements. A search with twice the effort, from another seed, found a lower form, by over 0.02 J/m², in 3 of 34 films with an ending or moved ions that keep their phase. The largest gain was 0.09 J/m², or 8% of their mean surface energy. The records give the forms so found, but a film with no such start may have missed as much."], "members": [{"member": "AlN", "note": "A film that we count as having left this phase is 0.40 J/m² lower in r²SCAN+rVV10. Any faces with which it leaves its phase are passed over, so its faces needn't be those that it has at other thicknesses.", "r²SCAN+rVV10": 2.84}, {"member": "GaN", "note": "A film that we count as having left this phase is 3.71 J/m² lower in r²SCAN+rVV10. Any faces with which it leaves its phase are passed over, so its faces needn't be those that it has at other thicknesses.", "r²SCAN+rVV10": 0.87}]}]}